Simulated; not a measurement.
{"formula": "La2SiO5", "space_group": "C2/c", "property": "self-trapping of a carrier as a small polaron", "of": {"carrier": "electron"}, "method": {"name": "r²SCAN supercell at one k-point, searched from several distortions in PBEsol, with the carrier's self-interaction avoided by taking its energy from an orbital of the distorted, neutral cell and its forces from a run with a twentieth of it, and corrected for the cell's size", "program": "VASP 6.6.1, with our DFT code for the permittivities, and pydefect 0.10.1 for the correction", "known_error": "In 34 cases in oxides and halides, of which only three were free holes, it agreed with measurement on whether a carrier traps itself."}, "notes": ["The remaining notes are on the crystal's structure and ground state.", "The gap in r²SCAN is typically 20 to 30% too narrow, by our tests."], "caution": "Some of these results are doubtful; see the notes after them.", "structure": {"cell": {"a": 11.433, "b": 11.853, "c": 11.655, "beta": 98.8}, "sites": [["La", "8f", 0.0253, 0.1383, 0.4294], ["La", "8f", 0.1411, 0.3571, 0.9302], ["La", "8f", 0.1915, 0.3327, 0.2575], ["Si", "4e", 0, 0.8725, 0.25], ["Si", "8f", 0.1683, 0.4023, 0.5595], ["O", "4e", 0, 0.248, 0.25], ["O", "8f", 0.0217, 0.0514, 0.637], ["O", "8f", 0.0595, 0.3123, 0.5389], ["O", "8f", 0.1155, 0.2077, 0.7898], ["O", "8f", 0.1293, 0.4818, 0.1197], ["O", "8f", 0.1659, 0.22, 0.0767], ["O", "8f", 0.2047, 0.4439, 0.4344], ["O", "8f", 0.2159, 0.1567, 0.3661]], "relaxed_in": "r²SCAN", "starting_structure": "a calculated one from the Materials Project"}, "values": {"trapping_energy_eV": null}, "ground_state": {"method": "r²SCAN", "program": "our DFT code", "energy_above_hull_meV_per_atom": 76, "magnetic_order": "none"}, "notes_on_the_results": {"notes": ["The supercell has 96 atoms, and its images lie 11.4 Å apart. In that cell, at one mean-value k-point, away from Γ, VASP relaxed four starting distortions with PBEsol, and then with r²SCAN the two lowest that stayed localised. In r²SCAN, at that k-point, the undistorted cell's lowest empty orbital is 79% on La and 21% on O, counting only what lies within spheres about the atoms, which would miss much of it if it is s-like. The electron's level is the energy of the lowest empty orbital of the distorted, neutral cell.", "Self-trapping energy: not settled, since the electron is bound by 0.51 eV on La, whose empty 4f levels r²SCAN puts too low, so neither the site nor the energy can be trusted.", "In the lowest state whose relaxation finished in r²SCAN, the electron traps itself and gains 0.51 eV over a free one at the conduction-band bottom, and its level lies 1.48 eV below that edge. These numbers, and the structure below, are only for information and may be wrong.", "The carrier is shared by two La, which close from 4.89 to 4.65 Å and hold 29% of its orbital each. Farther out, two O at 3.61 to 4.08 Å move most, by 0.26 Å.", "These energies already include pydefect's correction for the cell's small size, mostly for the ions' polarisation beyond it. It lowers the electron's energy by 0.38 eV and deepens its level by 0.75 eV, but those parts depend on the supercell. The correction uses a high-frequency permittivity of 3.2 to 3.4 by axis, and a static permittivity of 11.6 to 15.0 by axis.", "The remaining notes are on the crystal's structure and ground state.", "The crystal lies 76 meV per atom above another structure of this formula, one from the Materials Project in space group P2_1/c."]}, "run_times": {"this_property": ["Our DFT code, r²SCAN single point (48 atoms, 16 k-points): 11 s on 16 vCPUs (AMD EPYC).", "Our DFT code, r²SCAN DFPT Γ-point phonons, permittivity and Born charges with their ground state (48 atoms, 16 k-points, further k-points of its own for the field's response): 2.8 min on 16 vCPUs (AMD EPYC).", "pydefect, finite-size charge corrections, 6 runs: 2 to 8 s each on 4 vCPUs (AMD EPYC), summing to 35 s."]}}